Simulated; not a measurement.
{"formula": "KMgCl2F", "space_group": "P4/mmm", "property": "spin–orbit splittings at the band edges", "method": {"name": "r²SCAN with spin–orbit coupling", "program": "dft", "known_error": "In our tests on 11 semiconductors with no atom heavier than tellurium, r²SCAN's split-off energies were typically 5% under the measured ones (in Carrier and Wei, arXiv:cond-mat/0403409), while its gaps are usually too narrow, and its spin splittings have had only one test against measurement (Sakano et al., arXiv:1205.3005)."}, "notes": ["The bands, and so the gap, were made self-consistent with spin–orbit coupling, with no atom moved.", "The crystal has an inversion, which with time reversal keeps every level twofold, so no band's spins are split.", "The remaining notes are on the crystal's structure and ground state.", "The gap of a halide in r²SCAN is typically 25 to 35% too narrow, by our tests."], "structure": {"cell": {"a": 5.115, "c": 3.862}, "sites": [["K", "1a", 0, 0, 0], ["Mg", "1d", 0.5, 0.5, 0.5], ["Cl", "2e", 0, 0.5, 0.5], ["F", "1c", 0.5, 0.5, 0]], "relaxed_in": "r²SCAN", "starting_structure": "a calculated one from the Alexandria database"}, "values": {"r²SCAN_gap_without_the_coupling_eV": 6.15, "r²SCAN_gap_with_the_coupling_eV": 6.14, "valence_top_at": "A", "conduction_bottom_at": "Γ", "valence_spin_splitting_meV": 0, "valence_spin_splitting_coefficient_α_eV_Å": 0, "conduction_spin_splitting_meV": 0, "conduction_spin_splitting_coefficient_α_eV_Å": 0}, "ground_state": {"method": "r²SCAN", "program": "dft", "energy_above_hull_meV_per_atom": 47, "magnetic_order": "none"}, "notes_on_the_results": {"notes": ["Without the coupling, neither edge is a threefold level that lies clear of the other bands, so no split-off energy is given."]}, "run_times": {"this_property": ["r²SCAN+SOC single point with band energies (5 atoms, 96 k-points, with a search for the band edges over many further k-points): 6 s on 16 vCPUs (Intel Xeon)."]}}